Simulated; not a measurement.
{"formula": "KCa4(BO3)3", "space_group": "Ama2", "property": "point defect", "of": {"defect": "Li on Ca's site", "site": ["Ca", "4b", 0.25, 0.3468, 0.2413]}, "method": {"name": "r²SCAN supercell at one k-point, searched from several starting structures in PBEsol, corrected for its size, and set against HSE06's band edges", "program": "VASP 6.6.1, with our DFT code for the band edges and the permittivity, and pydefect 0.10.1 for the correction", "known_error": "Twenty-four acceptors' levels were 0.26 eV from measured ones on average, and mostly too deep; formation energies were 0.5 eV off for Schottky and Frenkel pairs, nearly all in halides, and a like calculation of neutral oxygen vacancies was 0.8 eV off."}, "notes": ["Only the nearest neighbours are listed, so longer bonds may be left out.", "The remaining notes are on the crystal's structure and ground state.", "The gap in r²SCAN is typically 20 to 30% too narrow, by our tests."], "caution": "Some of these results are doubtful; see the notes after them.", "values": {"stable_charges": null, "transition_levels": null, "formation_energy_with_fermi_level_at_valence_band_top_eV": null, "formation_energy_with_fermi_level_in_mid_gap_eV": null}, "structure": {"cell": {"a": 10.602, "b": 11.477, "c": 6.508}, "sites": [["K", "4b", 0.25, 0.0812, 0.0005], ["Ca", "4a", 0, 0, 0.469], ["Ca", "4b", 0.25, 0.3468, 0.2413], ["Ca", "8c", 0.0288, 0.2866, 0.6102], ["B", "4a", 0, 0, 0.8963], ["B", "4b", 0.25, 0.1211, 0.4438], ["B", "4b", 0.25, 0.3267, 0.8184], ["O", "4a", 0, 0, 0.1063], ["O", "4b", 0.25, 0.0342, 0.586], ["O", "4b", 0.25, 0.3523, 0.6134], ["O", "8c", 0.0264, 0.3983, 0.2909], ["O", "8c", 0.1376, 0.1657, 0.3636], ["O", "8c", 0.1379, 0.3087, 0.924]], "relaxed_in": "r²SCAN", "starting_structure": "a measured one from the Crystallography Open Database"}, "ground_state": {"method": "r²SCAN", "program": "our DFT code", "energy_above_hull_meV_per_atom": 0, "magnetic_order": "none"}, "notes_on_the_results": {"notes": ["Charges from +3 to −1 were calculated, in a supercell of 102 atoms whose images lie 10.6 Å apart. There, at one mean-value k-point, away from Γ, VASP relaxed 17 defect structures with PBEsol, and then, with r²SCAN, the best at each charge that the defect held. A relaxation stops, often at its first step in the second functional, once it is predicted to gain under 4 meV more in the first or 8 meV in the second, and that gain is counted. One that runs out of steps may have up to 50 meV left. The size correction (after Kumagai and Oba) uses a static permittivity of 9 to 25 by axis. Of three sites it is on the one that is lowest at a charge of −1, by 0.04 and 0.40 eV in PBEsol. Its other charges were started only there, and on another site its levels may differ.", "The band edges are HSE06's, by our DFT code, 6.5 eV apart. Aligned by the mean electrostatic potential, HSE06's valence-band top lies 0.81 eV below r²SCAN's, and its conduction-band bottom 0.26 eV above r²SCAN's, whose gap is 5.42 eV with the supercell's settings. Unless it is said below, a deep level stays put while those edges move, so its depth changes by that edge's shift.", "The defect's levels aren't settled, since at a charge of 0 a run didn't finish or didn't settle.", "The study goes on without counting those runs of the defect, so none of the numbers below is settled. As the Fermi level rises through the gap, the defect's charge goes from 0 to −1. (0/−1) lies 1.75 eV above the valence-band top and 4.74 eV below the conduction-band bottom: its hole traps itself on a single O (one with 1 B, 3 Ca and 1 K neighbours). That comes from the closed shell's own orbital, counted from the band edge, which avoids the self-interaction that spreads such a carrier. This level moves with that edge, so HSE06's shift is no part of its depth. A missing state could only deepen the acceptor level.", "At a charge of −1, it has 4 O at 1.94 to 2.36 Å and 1 B at 2.39 Å, where Ca had 8 O at 2.38 to 2.53 Å and 1 B at 2.76 Å (of which 4 O are now 2.85 to 3.30 Å away), and lies 0.7 Å off the site. At a charge of 0 the defect has the trapped hole. 65% of its orbital is on one O, with 30% in all on two more O nearby. The first O's bond to B, of 1.38 Å, hardly changes, its 3 bonds to Ca, of 2.35 to 3.01 Å, lengthen by between 0.08 and 0.46 Å, and its bond to K, of 2.70 Å, shortens by 0.04 Å. The O moves 0.25 Å relative to those neighbours.", "Formation energy, not settled: −0.43 eV with the Fermi level in mid-gap (1.06 eV at the valence-band top and −3.68 eV at the conduction-band bottom), under the conditions of growth that favour the defect most, with chemical potentials, counted from the elements at 0 K, of −2.89 eV for Li and −5.92 eV for Ca, in equilibrium with O₂ gas at 1000 K and 1 bar, solid KBO₂ from the Materials Project and solid LiCaBO₃ from the Materials Project. Where the energy is below zero, the defect would form until it had moved the Fermi level.", "At a charge of 0 the defect can capture an electron from the conduction-band bottom, which frees 4.74 eV. Its luminescence isn't settled, since its levels aren't, so these numbers are only for information. The atoms then move, by 2.9 amu^½ Å in mass-weighted distance, and give 1.31 eV to phonons, so the emission peaks at 3.43 eV. Of that relaxation, 0.51 eV is the correction for the cell's size, mostly for the ions' polarisation beyond it. The motion and its forces are only those within the cell. By the forces that set off that motion, the phonons' mean energy is 78 meV, and so the Huang–Rhys factor is 17. That makes the band 0.75 eV wide at half its height in the cold, and 0.79 eV at 300 K. The two states' parabolas cross 2.2 eV up, which is the classical barrier to capture without light. Any error in HSE06's gap passes into these energies.", "At a charge of 0 at least one starting structure didn't settle, or rearranged the whole cell, and is left out."]}, "run_times": {"this_property": ["Our DFT code, r²SCAN single point (34 atoms, 24 k-points): 20 s on 4 vCPUs (AMD EPYC).", "Our DFT code, HSE06 single point with band energies (34 atoms, 18 k-points, bands at 3 k-points): 2.5 min on 16 vCPUs (AMD EPYC).", "Our DFT code, r²SCAN single point with band energies (34 atoms, 75 k-points, bands at 4 k-points): 12 s on 16 vCPUs (AMD EPYC).", "Our DFT code, r²SCAN DFPT Γ-point phonons, permittivity and Born charges with their ground state (34 atoms, 24 k-points, further k-points of its own for the field's response): 1.7 min on 16 vCPUs (AMD EPYC).", "pydefect, finite-size charge corrections, 29 runs: 2 to 3 s each on 4 vCPUs, summing to 69 s.", "Its runs, timed or not, include those on the perfect crystal, and any on an element, but not those behind its hull of competing phases."]}}